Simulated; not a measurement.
{"formula": "KTiVF6", "space_group": "C2/c", "property": "effective masses", "method": {"name": "r²SCAN+U without spin–orbit coupling or phonons, as the bare bands' conductivity masses, averaged over each edge's carriers at 300 K", "program": "The DFT code and BoltzTraP2 26.3.1"}, "notes": ["A carrier's mass is the harmonic mean over directions.", "The distance to the next band is the least at one k-point, among the states within 0.1 eV of the edge.", "The moments are held in their order, which a real crystal may have lost at 300 K. Another order, even of nearly the same energy, can halve or double a heavy mass.", "Values are capped at 50 mₑ. A heavier mass is only rough, and the interpolation's noise can make it far too light.", "These masses can depend strongly on the U, and with the same U two codes differed by a quarter in one of our tests. Real carriers in such a crystal may hop as small polarons, which are left out.", "The remaining notes are on the crystal's structure and ground state.", "The crystal's structure is within 0.1 Å of space group P-31c.", "In our tests on five chlorides and bromides, the gap in r²SCAN with a U was up to 1.5 eV too narrow. We have tested no fluoride, whose gap may be several eV too narrow.", "r²SCAN+U can choose the wrong magnetic order, or give one to a crystal that really has none.", "With a U, an order of the d orbitals can distort a crystal far more than it really does."], "caution": "Some of these results are doubtful; see the notes after them.", "values": {"electron_mass_mₑ": "over 50", "electron_masses_by_direction_mₑ": {"along a": "over 50", "along c": "over 50", "along b": "over 50"}, "electron_density_of_states_mass_mₑ": 45, "effective_density_of_conduction_states_at_300_K_per_cm3": 7.5e+21, "distance_to_the_next_conduction_band_of_its_spin_eV": 0.0, "hole_mass_mₑ": "over 50", "hole_masses_by_direction_mₑ": {"along a": "over 50", "along c": "over 50", "along b": "over 50"}, "hole_density_of_states_mass_mₑ": 34, "effective_density_of_valence_states_at_300_K_per_cm3": 5e+21, "distance_to_the_next_valence_band_of_its_spin_eV": 0.0}, "structure": {"cell": {"a": 5.47, "b": 9.54, "c": 11.116, "beta": 90}, "sites": [["K", "4a", 0, 0, 0], ["Ti", "4e", 0, 0.334, 0.25], ["V", "4e", 0, 0.6678, 0.25], ["F", "8f", 0.1296, 0.4932, 0.1552], ["F", "8f", 0.171, 0.1884, 0.1553], ["F", "8f", 0.192, 0.1824, 0.6526]], "relaxed_in": "r²SCAN+U (U = 1.4 eV on Ti and 1 eV on V)", "starting_structure": "a calculated one from the Alexandria database"}, "ground_state": {"method": "r²SCAN+U", "program": "dft", "energy_above_hull_meV_per_atom": 44, "magnetic_order": "antiferromagnetic"}, "notes_on_the_results": {"notes": ["Electrons: 470 mₑ along a, 7300 along c and 16000 along b, with a harmonic mean of 1300. Their density-of-states mass, with all bands and valleys, is 44.7 mₑ. Two bands of one spin meet at the edge, to within 5 meV.", "Holes: 63 mₑ along a, 2800 along c and 18000 along b, with a harmonic mean of 190. Their density-of-states mass, with all bands and valleys, is 34.1 mₑ. Two bands of one spin meet at the edge, to within 5 meV.", "The gap of these bands, 1.58 eV, is well under HSE06's, 2.84, but HSE06 can overstate the gaps of such compounds, so either may be the nearer.", "The magnetic cell is twice as large as the crystal's primitive cell. That folds the bands, so the next band can be the same one, brought from another wavevector.", "The remaining notes are on the crystal's structure and ground state.", "The crystal's relaxation began in space group P-31c with 18 atoms in the primitive cell, and didn't keep that symmetry."], "on_the_method": {"known_error": "We have no test on magnets or on bands as narrow as its electrons' and holes', whose masses depend strongly on the functional and the U, and whose real carriers often hop as small polarons."}}, "run_times": {"this_property": ["r²SCAN+U single point with band energies, 4 runs (36 atoms, 64 k-points, spin-polarised): from 62 s (bands at 36 k-points) to 7.2 min (bands at 320 k-points) on 16 vCPUs, summing to 11 min.", "BoltzTraP2, band interpolation and Boltzmann transport (36 atoms, 20 bands, 36 irreducible k-points): 4 s on 4 vCPUs (Intel Xeon).", "Together these used 3.0 vCPU-hours."]}}